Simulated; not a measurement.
{"formula": "Ca4Cd3In", "space_group": "I4/mmm", "property": "optical response and colour of a metal", "method": {"name": "r²SCAN", "program": "dft", "known_error": "In our tests on 21 metals, its reflectance near 633 nm missed the measured one by 4 percentage points in the median, but by 19 to 28 in copper, TiN and AuAl₂, and in an earlier test by 38 in VN."}, "notes": ["The spectrum is that of independent particles, without local fields or spin–orbit coupling. The free electrons' damping isn't calculated, but taken as 0.1 eV. The transitions between bands are smeared by 0.1 eV, and their lifetimes, which would smooth peaks and dips, are left out.", "A reflectance is a flat surface's at normal incidence, and the colour is that of its mirror reflection in daylight. They and ε are means over polarisations. The film is free-standing and has that mean ε, and the sunlight is AM1.5G. The sphere is far smaller than the wavelength, and a value for a range is a mean over photon energy. The dip is the lowest clear local minimum from 390 to 750 nm, and its place is only rough.", "The lowest plasmon is taken as the first energy at which ε₁ rises through zero with an ε₂ under 2, or under 5 if that zero is sharp. The strongest peak of energy loss can lie far higher. Over 8 eV ε₁ often grazes zero, so the plasmon can be many eV wide, and another zero could have counted. Its energy hasn't been tested against measurement."], "structure": {"cell": {"a": 5.427, "c": 15.167}, "sites": [["Ca", "8g", 0, 0.5, 0.1252], ["Cd", "2a", 0, 0, 0], ["Cd", "4e", 0, 0, 0.2495], ["In", "2b", 0, 0, 0.5]], "relaxed_in": "r²SCAN", "starting_structure": "a calculated one from the Alexandria database"}, "values": {"unscreened_plasma_energy_of_free_electrons_eV": 5.34, "least_unscreened_plasma_energy_over_polarisations_eV": 5.2, "polarisation_of_plasmon_and_onset": "none, as they are those of the mean ε", "lowest_plasmon_eV": 10.17, "interband_onset_eV": null, "reflectance_percent": {"450 nm": 59, "550 nm": 53, "633 nm": 46, "650 nm": 48}, "permittivity_at_633_nm": {"ε1": -2.0, "ε2": 8.8}, "dip_in_reflectance": {"wavelength_nm": 620, "reflectance_percent": 45}, "interband_ε2": {"0.5 eV": 57, "0.75 eV": 18, "1 eV": 8.9, "1.25 eV": 5.9, "1.5 eV": 5.2, "2 eV": 9.1, "3 eV": 6.1, "5 eV": 3.0}, "plasmonic_quality_−ε1/ε2_at_633_nm": 0.23, "colour_CIELAB": {"L*": 77, "a*": -4, "b*": -6, "C*": 8}, "sunlight_absorbed_by_an_opaque_piece_percent": 32, "daylight_through_a_10_nm_film_percent": 35, "width_of_hyperbolic_range_eV": 0.0, "absorption_of_a_small_sphere_in_water_um2_per_um3": {"400 to 700 nm": 29, "700 to 1350 nm": 8.4}, "mean_interband_ε2_from_800_to_2500_nm": 14}, "ground_state": {"method": "r²SCAN", "program": "dft", "energy_above_hull_meV_per_atom": 0, "magnetic_order": "none"}, "notes_on_the_results": {"notes": ["The free electrons' plasma energy is 5.34 eV (5.2 across c and 5.6 along c). With the transitions between bands, the lowest plasmon lies at 10.17 eV, where the mean ε₁ rises through zero and ε₂, with the free electrons' part, is 0.51.", "Up to 8 eV, the mean ε₂ of the transitions between bands has local peaks of 13 at 2.2 eV and 2.7 at 7.0 eV. It is already over 1 at 0.3 eV, the lowest energy that is looked at, so no onset is given. A clear window, in which it stays under 1 just above the plasmon, is looked for only where the plasmon lies under 5 eV.", "At 633 nm, depending on the polarisation, it reflects 47% across c and 44% along c, a contrast of 2 points by the unrounded values.", "Between 0.5 and 5 eV, a small sphere of it in water absorbs with its most prominent peak at 1.88 eV, where its cross-section for each volume is 24 μm² per μm³ and ε is −3.7 + 8.1i for the polarisation that absorbs most. By 5 eV that cross-section has risen further, to 164. The sphere's plasmon needs ε₁ near −3.5 and a small ε₂."]}, "run_times": {"this_property": ["r²SCAN single point with independent-particle optics (8 atoms, 256 k-points, 140 bands, k·p interpolation between the k-points): 88 s on 4 vCPUs (Intel Xeon)."]}}